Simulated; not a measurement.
{"formula": "SrCo(SeO4)2", "space_group": "R-3", "property": "band gap and magnetic moments under pressure", "method": {"name": "r²SCAN+U (U = 2.3 eV on Co), from cells of slightly less and more volume with the shape and atoms relaxed, at 0 K", "program": "dft", "known_error": "In our tests of r²SCAN on nine mostly stiff crystals without moments, the gap's dE/d ln V was on average 1.0 eV from the measured one and its dE/dP 7 meV per GPa, though a soft crystal's error per GPa can be many times that, and those tests say nothing of a magnet's slopes."}, "notes": ["The remaining notes are on the crystal's structure and ground state.", "In our tests on oxides, the gap in r²SCAN with a U missed measured ones by 0.5 eV on average, and was about as often too wide as too narrow.", "r²SCAN+U can choose the wrong magnetic order, or give one to a crystal that really has none."], "caution": "Some of these results are doubtful; see the notes after them.", "values": {"gap_slope_with_pressure_meV_per_GPa": 4.6, "gap_slope_with_log_volume_eV": -0.27, "least_direct_gap_slope_with_log_volume_eV": 0.26, "log_moment_slope_with_log_volume": -0.01, "hydrostatic_bulk_modulus_GPa": 58.3}, "structure": {"cell": {"a": 4.963, "c": 21.615}, "sites": [["Sr", "3a", 0, 0, 0], ["Co", "3b", 0, 0, 0.5], ["Se", "6c", 0, 0, 0.2451], ["O", "6c", 0, 0, 0.3214], ["O", "18f", -0.0013, 0.3191, 0.224]], "relaxed_in": "r²SCAN+U (U = 2.3 eV on Co)", "starting_structure": "a calculated one from the Alexandria database"}, "ground_state": {"method": "r²SCAN+U", "program": "dft", "energy_above_hull_meV_per_atom": 51, "band_gap_eV": 3.29, "magnetic_order": "ferromagnetic", "kind_of_order_is_decided_in_this_method": false}, "notes_on_the_results": {"notes": ["With 2% less and more volume (steps of 0.02 in ln V), and the shape and atoms relaxed, in the same magnetic order, the pressure changes by +1.25 and −1.08 GPa, which is a bulk modulus of 58.3 GPa. Each 1% of volume changes a by 0.22% and c by 0.56%.", "The r²SCAN+U gap changes by +4 meV when squeezed and by −7 meV when stretched, so dE/d ln V is −0.27 eV and dE/dP is 4.6 meV per GPa.", "The least direct gap changes by −7 meV when squeezed and by +4 meV when stretched, so its dE/d ln V is 0.26 eV and its dE/dP is −4.5 meV per GPa.", "The integral of the spin density's size, which is 0.25 μB per atom, changes by +0.01% when squeezed and by −0.01% when stretched, so d ln m/d ln V is −0.01. The net moment doesn't change.", "A slope of under 1 eV in the volume is within the method's error, so even its sign is unsure.", "The remaining notes are on the crystal's structure and ground state.", "The magnetic order is undecided, since the lowest states are too close to rank with confidence."]}, "run_times": {"this_property": ["r²SCAN+U relaxation in a fixed cell, 5 runs (12 atoms, 256 k-points, spin-polarised): from 13 s (1 step) to 25 s (5 steps) on 16 vCPUs (AMD EPYC), summing to 91 s.", "r²SCAN+U single point with band energies, 3 runs (12 atoms, 256 k-points, bands at 50 k-points, spin-polarised): 12 to 14 s each on 16 vCPUs (AMD EPYC), summing to 38 s.", "Together these used 34 vCPU-minutes."]}}